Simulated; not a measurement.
{"formula": "Ca3V2O8", "space_group": "C2/m", "property": "dielectric response", "method": {"name": "r²SCAN perturbation theory, at 0 K", "program": "dft", "known_error": "In our tests against measurements, in r²SCAN, electronic permittivities under 5, in transition metals' compounds, were typically 10% off (4 crystals)."}, "notes": ["The indices and the reflectance, at normal incidence, hold well below the gap and above the vibrations, and the polarisability is by Clausius and Mossotti's relation. A single permittivity is a mean over directions, and the single index and the reflectance follow from the mean electronic permittivity. The principal indices are listed lowest first, and the birefringence is their spread.", "Tensors have x along a and y in the plane of a and b, and a Born tensor is that of the atom at its site's listed position, with a row for each direction of the field. An element's sites are numbered in the structure's order.", "The listed frequencies are harmonic, at Γ and transverse, with each degenerate set given once, and a negative one is imaginary. Stability away from Γ wasn't calculated.", "The remaining notes are on the crystal's structure and ground state.", "In our tests on thirteen oxides of pentavalent V, the gap in r²SCAN was from 13% narrower than the measured one to 30% wider, and more often wider."], "caution": "Some of these results are doubtful; see the notes after them.", "values": {"static_permittivity": null, "electronic_permittivity": 3.69, "ionic_permittivity": null, "refractive_index": 1.92, "principal_refractive_indices": [1.884, 1.928, 1.946], "birefringence": 0.062, "reflectance_below_the_gap": 0.099, "electronic_polarisability_Å3_per_formula_unit": 19.0, "static_permittivity_tensor": null, "electronic_permittivity_tensor": [[3.56, 0, -0.05], [0, 3.79, 0], [-0.05, 0, 3.7]], "born_charges_e": [{"site": "Ca1", "mean": 2.59, "tensor": [[2.83, 0, -0.19], [0, 2.87, 0], [-0.1, 0, 2.07]]}, {"site": "Ca2", "mean": 2.87, "tensor": [[2.47, 0, 0], [0, 2.66, 0], [-0.01, 0, 3.49]]}, {"site": "V", "mean": 3.51, "tensor": [[3.31, 0, -0.07], [0, 3.73, 0], [-0.09, 0, 3.5]]}, {"site": "O1", "mean": -1.97, "tensor": [[-3.09, 0, 0.73], [0, -1.2, 0], [0.73, 0, -1.62]]}, {"site": "O2", "mean": -1.75, "tensor": [[-0.97, 0, -0.06], [0, -0.96, 0], [-0.12, 0, -3.32]]}, {"site": "O3", "mean": -1.98, "tensor": [[-1.57, 0.82, -0.26], [0.84, -2.83, 0.54], [-0.23, 0.58, -1.54]]}], "infrared_active_frequencies_cm-1": [46, 48, 63, 139, 143, 176, 237, 244, 297, 355, 364, 381, 383, 396, 784, 801, 853, 932], "permittivity_that_each_adds": null, "other_optical_frequencies_cm-1": [-54, 131, 134, 141, 158, 176, 191, 219, 293, 326, 333, 404, 407, 456, 786, 788, 877, 907], "highest_polar_longitudinal_frequency_cm-1": 1011}, "measured": ["Measured on Ca3(VO4)2 (R3c): refractive index 1.89 (single crystal, about 2% Nd).", "Measured on Ca3(VO4)2 (R3c): refractive index 1.89 (single crystal)."], "structure": {"cell": {"a": 9.819, "b": 5.498, "c": 6.838, "beta": 114.37}, "sites": [["Ca", "2a", 0, 0, 0], ["Ca", "4i", 0.1763, 0, 0.5851], ["V", "4i", 0.3943, 0, 0.2079], ["O", "4i", 0.2577, 0, 0.3055], ["O", "4i", 0.3177, 0, 0.9387], ["O", "8j", -0.0013, 0.2407, 0.2947]], "relaxed_in": "r²SCAN", "starting_structure": "a calculated one from the Materials Project"}, "ground_state": {"method": "r²SCAN", "program": "dft", "energy_above_hull_meV_per_atom": 0, "magnetic_order": "none"}, "notes_on_the_results": {"notes": ["The static permittivity is too unsure to count as a result. A vibration at Γ is imaginary, at 54i cm⁻¹, so in r²SCAN the crystal would distort, unless zero-point motion or heat holds it. The ions' response holds only at a minimum. Moving the atoms along the vibration at 54i cm⁻¹ would lower the space group to P-1. As calculated, the static permittivity would be 58.4 along b, and from 9.26 to 36.8 in the plane of a and c, with a mean of 34.8.", "The lowest optical vibration's kinetic energy is 85% O and 14% Ca, and the highest one's 86% O and 14% V.", "By site, the lowest vibration's kinetic energy is 46% O1, 38% O3 and 14% Ca2.", "The structure's symmetry forbids piezoelectricity."]}, "run_times": {"this_property": ["r²SCAN DFPT Γ-point phonons, permittivity and Born charges with their ground state (13 atoms, 60 k-points): 5.9 min on 16 vCPUs (Intel Xeon)."]}}